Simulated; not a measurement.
{"formula": "HfAsS", "space_group": "Immm", "property": "optical response and colour of a metal", "method": {"name": "r²SCAN", "program": "our DFT code", "known_error": "In our tests on 21 metals, its reflectance near 633 nm missed the measured one by 4 percentage points in the median, but by 19 to 28 in copper, TiN and AuAl₂, and in an earlier test by 38 in VN."}, "notes": ["The spectrum is that of independent particles, without local fields or spin–orbit coupling. The free electrons' damping isn't calculated, but taken as 0.1 eV. The transitions between bands are smeared by 0.1 eV, and their lifetimes, which would smooth peaks and dips, are left out.", "A reflectance is a flat surface's at normal incidence, and the colour is that of its mirror reflection in daylight. They and ε are means over polarisations. The film is free-standing and has that mean ε, and the sunlight is AM1.5G. The sphere is far smaller than the wavelength, and a value for a range is a mean over photon energy. The dip is the lowest clear local minimum from 390 to 750 nm, and its place is only rough.", "The lowest plasmon is taken as the first energy at which ε₁ rises through zero with an ε₂ under 2, or under 5 if that zero is sharp. The strongest peak of energy loss can lie far higher. Over 8 eV ε₁ often grazes zero, so the plasmon can be many eV wide, and another zero could have counted. Its energy hasn't been tested against measurement."], "values": {"unscreened_plasma_energy_of_free_electrons_eV": 1.96, "least_unscreened_plasma_energy_over_polarisations_eV": 0.86, "polarisation_of_plasmon_and_onset": "along a", "lowest_plasmon_eV": 21.05, "interband_onset_eV": null, "reflectance_percent": {"450 nm": 43, "550 nm": 44, "633 nm": 40, "650 nm": 39}, "permittivity_at_633_nm": {"ε1": 16, "ε2": 16}, "dip_in_reflectance": {"wavelength_nm": 400, "reflectance_percent": 39}, "interband_ε2": {"0.5 eV": 17, "0.75 eV": 9.8, "1 eV": 9.0, "1.25 eV": 8.0, "1.5 eV": 8.1, "2 eV": 17, "3 eV": 11, "5 eV": 11}, "colour_CIELAB": {"L*": 72, "a*": -2, "b*": 1, "C*": 3}, "sunlight_absorbed_by_an_opaque_piece_percent": 57, "daylight_through_a_10_nm_film_percent": 30, "width_of_hyperbolic_range_eV": 0.24, "absorption_of_a_small_sphere_in_water_um2_per_um3": {"400 to 700 nm": 8.7, "700 to 1350 nm": 5.8}, "mean_interband_ε2_from_800_to_2500_nm": 9.3}, "structure": {"cell": {"a": 3.61, "b": 5.084, "c": 12.357}, "sites": [["Hf", "4i", 0, 0, 0.3619], ["As", "4g", 0, 0.2361, 0], ["S", "4j", 0.5, 0, 0.2133]], "relaxed_in": "r²SCAN", "starting_structure": "a calculated one from the Alexandria database"}, "ground_state": {"method": "r²SCAN", "program": "our DFT code", "energy_above_hull_meV_per_atom": 0, "magnetic_order": "none"}, "repeats": [{"of": "a metal's optical spectrum", "report": ["Where the record gives no value, any figure that this repeat has for it isn't a value either.", "Optical spectrum by independent particles, in VASP with r²SCAN, on the structure that r²SCAN relaxed in our DFT code, without local fields or spin–orbit coupling. It takes from our DFT code what the highest bands add to ε₁. The free electrons' damping isn't calculated, but taken as 0.1 eV. VASP smears the transitions by 0.25 eV, against 0.1 in our DFT code, so more of the lowest ones' absorption can show at 0.5 eV.", "The free electrons' plasma energy is 1.98 eV (3.1 along a, 1.2 along b and 0.9 along c). The plasmon is given for light polarised along a, where the crystal conducts best. That polarisation's ε₁ first rises through zero at 1.32 eV, but with an ε₂ of 6.8 that is too damped to count as a plasmon. The lowest zero that is sharp, or has little loss, is the plasmon at 20.86 eV.", "The transitions between bands give a mean ε₂ of 17 at 0.5 eV, 8.8 at 1 eV, 16 at 2 eV, 12 at 3 eV and 11 at 5 eV. Up to 8 eV, it has peaks of 16 at 2.0 eV and 13 at 3.6 eV. For light polarised along a, their ε₂ is already over 1 at 0.3 eV, the lowest energy that is looked at, so no onset is given. A clear window, in which it stays under 1 just above the plasmon, is looked for only where the plasmon lies under 5 eV.", "At 633 nm (1.96 eV) the mean ε is 13 + 16i, which carries no surface plasmon at this wavelength, so that the quality −ε₁/ε₂ counts as 0, and a flat surface reflects 40%, as a mean over polarisations. By axis, ε is 8.2 + 3.5i along a, 17 + 37i along b and 13 + 6.5i along c. By axis it reflects 26% along a, 59% along b and 36% along c, a contrast of 33 points.", "It reflects 41% at 450 nm, 43% at 550 nm and 39% at 650 nm. In daylight that is a lightness L* of 71, with a* = −2 (red is positive and green negative) and b* = 1 (yellow is positive and blue negative), for a chroma of 3.", "An opaque piece absorbs 57% of sunlight (AM1.5G), and a free film 10 nm thick, with its ε averaged over directions, would pass 31% of daylight.", "A sphere of it in water, far smaller than the wavelength, has a cross-section for absorption, in μm² for each μm³, of 8.7 from 400 to 700 nm and 5.6 from 700 to 1350 nm, as means over photon energy. Between 0.5 and 5 eV its most prominent peak is at 1.29 eV, where it is 6.8 and ε is −0.52 + 7.1i for the polarisation that absorbs most. By 5 eV it has risen further, to 39. The sphere's plasmon needs ε₁ near −3.5 and a small ε₂.", "From 800 to 2500 nm the transitions between bands give a mean ε₂ of 10. Within that range their ε₂ is 17 at 0.5 eV, 11 at 0.75 eV, 8.8 at 1 eV, 8.3 at 1.25 eV and 9.6 at 1.5 eV.", "From 5.75 eV to 6.88 eV, ε₁ is negative for one polarisation and positive for another, and that is the widest of several such stretches. But to count as hyperbolic it has to be larger in size than ε₂ in both, and no such range is 0.05 eV wide. Within that stretch it comes nearest at 6.15 eV, where ε is 2.8 + 8.9i along a, −4.1 + 13i along b and 1.2 + 8.9i along c.", "These values are from the mean of the spectra on several k-meshes, whose plasma energies are 1.9, 2.0 and 2.0 eV."]}], "notes_on_the_results": {"notes": ["The free electrons' plasma energy is 1.96 eV (3.1 along a, 1.2 along b and 0.9 along c). The plasmon is given for light polarised along a, where the crystal conducts best. That polarisation's ε₁ first rises through zero at 1.42 eV, but with an ε₂ of 5.5 that is too damped to count as a plasmon. The lowest zero that is sharp, or has little loss, is the plasmon at 21.05 eV.", "Up to 8 eV, the mean ε₂ of the transitions between bands has local peaks of 18 at 2.1 eV and 14 at 3.6 eV. For light polarised along a, the ε₂ of the transitions between bands is already over 1 at 0.3 eV, the lowest energy that is looked at, so no onset is given. A clear window, in which it stays under 1 just above the plasmon, is looked for only where the plasmon lies under 5 eV.", "At 633 nm, by axis, ε is 8.0 + 3.0i along a, 26 + 40i along b and 14 + 6.0i along c. Depending on the polarisation, it reflects 25% along a, 60% along b and 36% along c, a contrast of 35 points.", "Between 0.5 and 5 eV, a small sphere of it in water absorbs with its most prominent peak at 1.36 eV, where its cross-section for each volume is 8.2 μm² per μm³ and ε is −0.99 + 6.0i for the polarisation that absorbs most. By 5 eV that cross-section has risen further, to 40. The sphere's plasmon needs ε₁ near −3.5 and a small ε₂.", "From 0.46 eV to 0.70 eV the crystal is hyperbolic: ε₁ is negative for one polarisation and positive for another, and in both larger in size than ε₂. The loss matters least at 0.60 eV, where ε is −34 + 23i along a, 21 + 5.8i along b and 17 + 8.3i along c. Its lower end is set by the negative ε₁, and just beyond it ε is −61 + 63i along a. Its upper end is set by the negative ε₁, and just beyond it ε is −17 + 18i along a."]}, "run_times": {"this_property": ["Our DFT code, r²SCAN single point with independent-particle optics (6 atoms, 560 k-points, 44 empty bands): 28 min on 4 vCPUs (AMD EPYC)."]}}